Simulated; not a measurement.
{"material": "amorphous Hf₀.₆Si₀.₄O₂ on Si", "family": "amorphous insulators on silicon, germanium and other cubic channels", "design": {"channel": "Si", "host": "Hf", "guest": "Si", "share": 0.4, "nitrogen": 0}, "what": "one periodic stack of amorphous Hf₀.₆Si₀.₄O₂ and Si(001), with two interfaces", "formula": "Hf24O96Si104", "method": "A stack is periodic, with two abrupt interfaces on Si(001), and has no native oxide, interlayer, hydrogen or fixed charge. The insulator has just enough extra anions to take the electrons of the faces' cut bonds. The insulator was melted and quenched between the faces by the learned potential PET-MAD, with every mass set to 25 u, under restraints that keep the channel whole, its back bonds free of anions, the anions apart and the film unpolarised. Then r²SCAN relaxed it for up to about eight steps at one k-point, with the channel's inner planes held, and lined up the two sides by the potentials at their atoms. The insulator's edges are medians over 6 cells of the glass alone, which PET-MAD quenched and r²SCAN relaxed. They are from PBE0 with 1/ε∞ of exact exchange, in one snapshot of PET-MAD's zero-point and 300 K vibrations. The channel's edges are HSE06's at r²SCAN's lattice, with the valence edge raised as spin–orbit coupling raises r²SCAN's. The code is our DFT code, but for the channel's lattice and spin–orbit shift and the glass's ε∞, which are VASP's.", "check_against_measurements": {"summary": "This method failed its check, against internal photoemission from one group on 12 channels and photoemission from seven groups on silicon. Between channels, a change in the insulator's conduction edge over the channel's valence edge was 0.68 eV off (root mean square), where 0.5 was allowed and predicting no change gives 0.70. A change of insulator was 0.69 eV off for electrons, against 0.64, and 0.87 for holes, against 0.92. Without silica, both were about twice as far off as predicting no change. Against internal photoemission, the conduction edges of insulators other than silica lay 0.5 eV too low on silicon, on average, and 0.5 eV too high on germanium. Barriers for holes were 0.7 eV too high on average, and Al₂O₃'s and HfO₂'s on silicon 0.9 to 2.3 eV too high. Nine of the alloy channels weren't compared, SiGe among them. The channel's gap, which the barrier for electrons subtracts, is unchecked, as are the density, the permittivity and the bonds.", "properties": {}}, "caveats": ["The potential feels no long-range field, and it sets where the ions near the interface end up, and so the interface's dipole. Melting eight pairs again in r²SCAN moved their mean barriers by up to 0.7 eV, and the standard errors leave that out.", "A stack has a gap if r²SCAN gives it over 0.3 eV at its one k-point. The others are averaged in, and the mean is unsound if they are the majority.", "By our own rule, a cell is partly crystallised if its cations' strongest Bragg peak is over half a perfect crystal's. Glassy ones have 0.15 to 0.4 of it, and some lie between.", "The hybrid's gaps of these glasses can miss those of real films by about 2 eV either way. Silica's is 9.9 eV against a measured 8.9 (Afanas'ev and Stesmans, 2000)."], "against_photoemission": "This very pair wasn't compared. In the check's Hf₀.₇Si₀.₃O₂ on Si, the insulator's conduction edge over the channel's valence edge is 0.37 eV below the median of 2 series of measurements (whose values span 0.5 eV), and the barrier for holes is 1.20 eV above the median of 2 series of measurements (whose values span 0.6 eV). This design may miss by another amount.", "this_stack": {"electron_barrier_ev": 1.099, "hole_barrier_ev": 5.16, "r2scan_gap_at_one_k_point_ev": 1.269}, "mean_of_all_stacks": {"electron_barrier_ev": 1.778, "hole_barrier_ev": 4.477, "percent_with_a_gap": 100.0}, "partly_crystallised": false, "strongest_bragg_peak_of_the_cations": 0.196, "mean_atom_of_the_channel_faces": {"bonds_to_insulator_anions": 2.062, "bonds_to_insulator_cations": 0.0, "bonds_along_the_face": 0.0, "share_with_under_four_bonds": 0.0}, "largest_force_left_ev_angstrom": 0.49, "quench_ps": 13.8, "structure_from_learned_potential": {"lattice_angstrom": [[10.88, 0.0, 0.0], [0.0, 10.88, 0.0], [0.0, 0.0, 32.45]], "sites_fractional": [["Si", 0.9723, 0.9669, 0.4191], ["Si", 0.2605, 0.2609, 0.4159], ["Si", 0.0143, 0.5109, 0.4152], ["Si", 0.2239, 0.717, 0.4242], ["Si", 0.5086, 0.0259, 0.4134], ["Si", 0.7178, 0.2293, 0.4196], ["Si", 0.4734, 0.4619, 0.4249], ["Si", 0.758, 0.7691, 0.4099], ["Si", 0.1261, 0.3752, 0.3744], ["Si", 0.3696, 0.129, 0.3724], ["Si", 0.1269, 0.8678, 0.3803], ["Si", 0.3747, 0.6179, 0.3826], ["Si", 0.6183, 0.3734, 0.378], ["Si", 0.873, 0.1251, 0.3803], ["Si", 0.6168, 0.8815, 0.3727], ["Si", 0.8723, 0.6209, 0.3748], ["Si", 0.9972, 0.2473, 0.3361], ["Si", 0.2454, 0.9947, 0.3358], ["Si", 0.0009, 0.7492, 0.3353], ["Si", 0.2536, 0.5018, 0.3354], ["Si", 0.4994, 0.252, 0.3336], ["Si", 0.7515, 0.004, 0.3346], ["Si", 0.4937, 0.7444, 0.3365], ["Si", 0.7454, 0.496, 0.3355], ["Si", 0.125, 0.125, 0.2934], ["Si", 0.375, 0.375, 0.2934], ["Si", 0.125, 0.625, 0.2934], ["Si", 0.375, 0.875, 0.2934], ["Si", 0.625, 0.125, 0.2934], ["Si", 0.875, 0.375, 0.2934], ["Si", 0.625, 0.625, 0.2934], ["Si", 0.875, 0.875, 0.2934], ["Si", 0.0, 0.0, 0.2515], ["Si", 0.25, 0.25, 0.2515], ["Si", 0.0, 0.5, 0.2515], ["Si", 0.25, 0.75, 0.2515], ["Si", 0.5, 0.0, 0.2515], ["Si", 0.75, 0.25, 0.2515], ["Si", 0.5, 0.5, 0.2515], ["Si", 0.75, 0.75, 0.2515], ["Si", 0.125, 0.375, 0.2095], ["Si", 0.375, 0.125, 0.2095], ["Si", 0.125, 0.875, 0.2095], ["Si", 0.375, 0.625, 0.2095], ["Si", 0.625, 0.375, 0.2095], ["Si", 0.875, 0.125, 0.2095], ["Si", 0.625, 0.875, 0.2095], ["Si", 0.875, 0.625, 0.2095], ["Si", 0.0, 0.25, 0.1676], ["Si", 0.25, 0.0, 0.1676], ["Si", 0.0, 0.75, 0.1676], ["Si", 0.25, 0.5, 0.1676], ["Si", 0.5, 0.25, 0.1676], ["Si", 0.75, 0.0, 0.1676], ["Si", 0.5, 0.75, 0.1676], ["Si", 0.75, 0.5, 0.1676], ["Si", 0.125, 0.125, 0.1257], ["Si", 0.375, 0.375, 0.1257], ["Si", 0.125, 0.625, 0.1257], ["Si", 0.375, 0.875, 0.1257], ["Si", 0.625, 0.125, 0.1257], ["Si", 0.875, 0.375, 0.1257], ["Si", 0.625, 0.625, 0.1257], ["Si", 0.875, 0.875, 0.1257], ["Si", 0.9973, 0.996, 0.0821], ["Si", 0.2466, 0.2526, 0.0837], ["Si", 0.9995, 0.4973, 0.0814], ["Si", 0.2567, 0.7457, 0.0837], ["Si", 0.5032, 0.9977, 0.0824], ["Si", 0.7496, 0.2497, 0.0829], ["Si", 0.4968, 0.5038, 0.0829], ["Si", 0.7558, 0.7475, 0.0829], ["Si", 0.1209, 0.3693, 0.0378], ["Si", 0.3757, 0.1289, 0.0434], ["Si", 0.1319, 0.8671, 0.0425], ["Si", 0.3664, 0.617, 0.0376], ["Si", 0.625, 0.3781, 0.0422], ["Si", 0.8641, 0.1187, 0.0396], ["Si", 0.6269, 0.8655, 0.0406], ["Si", 0.8838, 0.629, 0.0378], ["Si", 0.0143, 0.2143, 0.999], ["Si", 0.2319, 0.0195, 0.0039], ["Si", 0.0542, 0.7158, 0.9968], ["Si", 0.2443, 0.4825, 0.9902], ["Si", 0.4689, 0.284, 0.0029], ["Si", 0.7491, 0.9844, 0.9948], ["Si", 0.5144, 0.7259, 0.9979], ["Si", 0.7265, 0.5255, 0.0011], ["O", 0.985, 0.5157, 0.5261], ["O", 0.4322, 0.8638, 0.7768], ["Hf", 0.4286, 0.6432, 0.7015], ["Si", 0.0379, 0.0308, 0.7234], ["O", 0.7773, 0.1925, 0.8062], ["O", 0.7056, 0.6621, 0.5248], ["O", 0.3225, 0.8241, 0.5561], ["O", 0.7708, 0.4444, 0.5373], ["Si", 0.1208, 0.4493, 0.5317], ["O", 0.14, 0.5992, 0.9856], ["O", 0.7228, 0.303, 0.6572], ["O", 0.1356, 0.8949, 0.802], ["O", 0.2381, 0.4525, 0.9377], ["O", 0.1312, 0.8661, 0.6237], ["O", 0.3741, 0.7001, 0.6435], ["O", 0.5773, 0.4921, 0.6383], ["O", 0.7188, 0.0815, 0.7099], ["O", 0.9002, 0.1554, 0.5125], ["O", 0.0962, 0.1492, 0.7485], ["O", 0.5625, 0.8703, 0.5966], ["Hf", 0.5924, 0.8037, 0.8004], ["O", 0.4686, 0.0402, 0.8954], ["Hf", 0.5917, 0.4864, 0.5284], ["O", 0.1783, 0.93, 0.8804], ["Hf", 0.6066, 0.1492, 0.9192], ["O", 0.5441, 0.2538, 0.798], ["O", 0.5777, 0.6851, 0.7434], ["O", 0.9513, 0.4278, 0.4504], ["O", 0.3897, 0.3376, 0.8746], ["O", 0.3663, 0.3578, 0.4318], ["O", 0.733, 0.6316, 0.6044], ["O", 0.7045, 0.0121, 0.8774], ["Si", 0.2776, 0.3938, 0.6704], ["Si", 0.2277, 0.2175, 0.7419], ["O", 0.9412, 0.1562, 0.8745], ["O", 0.6193, 0.6215, 0.9873], ["O", 0.1099, 0.7091, 0.8538], ["O", 0.1448, 0.6854, 0.5465], ["O", 0.5907, 0.7225, 0.6702], ["O", 0.0369, 0.7818, 0.9525], ["O", 0.172, 0.4167, 0.8623], ["O", 0.4291, 0.9818, 0.4525], ["O", 0.3597, 0.3293, 0.6342], ["O", 0.1477, 0.4452, 0.5806], ["Si", 0.0586, 0.4193, 0.6191], ["Hf", 0.1327, 0.8576, 0.5631], ["O", 0.0128, 0.9963, 0.4665], ["O", 0.2829, 0.7259, 0.7183], ["Hf", 0.8332, 0.0513, 0.8399], ["O", 0.726, 0.7735, 0.9154], ["O", 0.364, 0.4765, 0.6988], ["Hf", 0.5374, 0.6983, 0.6099], ["O", 0.7759, 0.5982, 0.6983], ["O", 0.2356, 0.2676, 0.6946], ["Si", 0.0967, 0.8554, 0.8479], ["Si", 0.5751, 0.0161, 0.5852], ["O", 0.96, 0.2434, 0.9531], ["Hf", 0.5753, 0.8669, 0.9093], ["O", 0.5505, 0.3444, 0.5636], ["O", 0.5247, 0.492, 0.4717], ["Si", 0.6522, 0.7739, 0.4952], ["O", 0.3304, 0.1068, 0.7355], ["Hf", 0.8836, 0.3463, 0.5002], ["O", 0.9167, 0.5345, 0.8228], ["O", 0.1201, 0.1116, 0.9898], ["O", 0.0764, 0.3092, 0.518], ["O", 0.2424, 0.4941, 0.5084], ["Hf", 0.5391, 0.3154, 0.6223], ["Hf", 0.7613, 0.4989, 0.6485], ["O", 0.3662, 0.3865, 0.9949], ["Hf", 0.2874, 0.9613, 0.7768], ["O", 0.6408, 0.0188, 0.9593], ["O", 0.7112, 0.9498, 0.7857], ["Hf", 0.845, 0.9893, 0.5382], ["O", 0.8657, 0.8632, 0.4248], ["O", 0.4715, 0.5994, 0.559], ["Si", 0.6856, 0.7126, 0.7088], ["Hf", 0.3936, 0.938, 0.51], ["O", 0.021, 0.2756, 0.6197], ["Hf", 0.0638, 0.1008, 0.6242], ["O", 0.706, 0.3055, 0.738], ["O", 0.9202, 0.6248, 0.9067], ["O", 0.1539, 0.9356, 0.7182], ["O", 0.1482, 0.4573, 0.6576], ["O", 0.317, 0.0874, 0.8217], ["O", 0.2185, 0.2168, 0.9084], ["Hf", 0.2488, 0.8378, 0.671], ["O", 0.6812, 0.7194, 0.4496], ["O", 0.506, 0.785, 0.5031], ["Si", 0.8229, 0.5104, 0.9115], ["O", 0.7509, 0.2523, 0.9092], ["O", 0.7047, 0.4335, 0.8022], ["Hf", 0.3803, 0.1162, 0.6692], ["O", 0.527, 0.8051, 0.8552], ["O", 0.777, 0.4755, 0.9562], ["O", 0.7566, 0.8406, 0.716], ["O", 0.5274, 0.2254, 0.6876], ["O", 0.9484, 0.8936, 0.8587], ["O", 0.2377, 0.0982, 0.6314], ["Si", 0.6849, 0.2944, 0.788], ["Hf", 0.3127, 0.6599, 0.5236], ["Si", 0.772, 0.9717, 0.7398], ["O", 0.9307, 0.5022, 0.616], ["O", 0.1913, 0.189, 0.4533], ["O", 0.727, 0.8998, 0.503], ["O", 0.7196, 0.6752, 0.8103], ["O", 0.9259, 0.403, 0.8962], ["O", 0.4808, 0.7868, 0.9532], ["Hf", 0.0448, 0.5453, 0.8648], ["O", 0.9894, 0.0626, 0.6778], ["Hf", 0.0953, 0.125, 0.5], ["O", 0.1125, 0.6161, 0.4314], ["Si", 0.6731, 0.2227, 0.699], ["O", 0.2135, 0.9997, 0.5218], ["Hf", 0.2861, 0.0503, 0.9057], ["Si", 0.7673, 0.5452, 0.827], ["Si", 0.8993, 0.2561, 0.9086], ["O", 0.2656, 0.3153, 0.7758], ["O", 0.9174, 0.9919, 0.7505], ["O", 0.5103, 0.2443, 0.9565], ["O", 0.7475, 0.2929, 0.4635], ["Hf", 0.3791, 0.2571, 0.8203], ["O", 0.517, 0.1147, 0.619], ["O", 0.5008, 0.0407, 0.5426], ["O", 0.3929, 0.9407, 0.6743], ["Si", 0.2571, 0.3593, 0.8995], ["O", 0.9242, 0.8059, 0.5527], ["O", 0.2943, 0.9814, 0.9603], ["O", 0.7225, 0.043, 0.5782], ["Hf", 0.8647, 0.6281, 0.5581], ["O", 0.0191, 0.0275, 0.5678], ["O", 0.7236, 0.5229, 0.8751], ["O", 0.2784, 0.7523, 0.4701], ["O", 0.6164, 0.1211, 0.4282], ["Hf", 0.8967, 0.8236, 0.9184], ["O", 0.8568, 0.938, 0.9638]]}, "structure_after_r2scan": {"lattice_angstrom": [[10.88, 0.0, 0.0], [0.0, 10.88, 0.0], [0.0, 0.0, 32.45]], "sites_fractional": [["Si", 0.9671, 0.9694, 0.4224], ["Si", 0.2605, 0.2661, 0.4154], ["Si", 0.0179, 0.5165, 0.4144], ["Si", 0.2193, 0.7244, 0.4229], ["Si", 0.5129, 0.0329, 0.4141], ["Si", 0.7151, 0.2372, 0.4202], ["Si", 0.4673, 0.4672, 0.4251], ["Si", 0.7595, 0.7666, 0.4149], ["Si", 0.1261, 0.3782, 0.3741], ["Si", 0.3706, 0.1312, 0.3732], ["Si", 0.122, 0.8753, 0.3814], ["Si", 0.3714, 0.6226, 0.383], ["Si", 0.6146, 0.3782, 0.3786], ["Si", 0.8709, 0.1279, 0.3825], ["Si", 0.6188, 0.8796, 0.3767], ["Si", 0.8698, 0.623, 0.3763], ["Si", 0.9969, 0.2469, 0.3365], ["Si", 0.246, 0.9966, 0.3359], ["Si", 0.9996, 0.7508, 0.3359], ["Si", 0.2544, 0.5031, 0.3349], ["Si", 0.4994, 0.2534, 0.3335], ["Si", 0.751, 0.0027, 0.3361], ["Si", 0.4958, 0.7466, 0.3372], ["Si", 0.7453, 0.4973, 0.3356], ["Si", 0.125, 0.125, 0.2934], ["Si", 0.375, 0.375, 0.2934], ["Si", 0.125, 0.625, 0.2934], ["Si", 0.375, 0.875, 0.2934], ["Si", 0.625, 0.125, 0.2934], ["Si", 0.875, 0.375, 0.2934], ["Si", 0.625, 0.625, 0.2934], ["Si", 0.875, 0.875, 0.2934], ["Si", 0.0, 0.0, 0.2515], ["Si", 0.25, 0.25, 0.2515], ["Si", 0.0, 0.5, 0.2515], ["Si", 0.25, 0.75, 0.2515], ["Si", 0.5, 0.0, 0.2515], ["Si", 0.75, 0.25, 0.2515], ["Si", 0.5, 0.5, 0.2515], ["Si", 0.75, 0.75, 0.2515], ["Si", 0.125, 0.375, 0.2095], ["Si", 0.375, 0.125, 0.2095], ["Si", 0.125, 0.875, 0.2095], ["Si", 0.375, 0.625, 0.2095], ["Si", 0.625, 0.375, 0.2095], ["Si", 0.875, 0.125, 0.2095], ["Si", 0.625, 0.875, 0.2095], ["Si", 0.875, 0.625, 0.2095], ["Si", 0.0, 0.25, 0.1676], ["Si", 0.25, 0.0, 0.1676], ["Si", 0.0, 0.75, 0.1676], ["Si", 0.25, 0.5, 0.1676], ["Si", 0.5, 0.25, 0.1676], ["Si", 0.75, 0.0, 0.1676], ["Si", 0.5, 0.75, 0.1676], ["Si", 0.75, 0.5, 0.1676], ["Si", 0.125, 0.125, 0.1257], ["Si", 0.375, 0.375, 0.1257], ["Si", 0.125, 0.625, 0.1257], ["Si", 0.375, 0.875, 0.1257], ["Si", 0.625, 0.125, 0.1257], ["Si", 0.875, 0.375, 0.1257], ["Si", 0.625, 0.625, 0.1257], ["Si", 0.875, 0.875, 0.1257], ["Si", 0.9963, 0.9959, 0.0825], ["Si", 0.2477, 0.2515, 0.0844], ["Si", 0.0001, 0.4972, 0.0822], ["Si", 0.2568, 0.7461, 0.0841], ["Si", 0.505, 0.9967, 0.0832], ["Si", 0.7504, 0.2497, 0.0838], ["Si", 0.4972, 0.5047, 0.083], ["Si", 0.7556, 0.7486, 0.0831], ["Si", 0.1231, 0.3711, 0.0396], ["Si", 0.3778, 0.1263, 0.0447], ["Si", 0.13, 0.8661, 0.0435], ["Si", 0.3684, 0.6218, 0.0374], ["Si", 0.6282, 0.3779, 0.0431], ["Si", 0.8642, 0.121, 0.0401], ["Si", 0.6292, 0.8689, 0.0403], ["Si", 0.8847, 0.6296, 0.0389], ["Si", 0.018, 0.218, 0.0022], ["Si", 0.2315, 0.0192, 0.0068], ["Si", 0.0547, 0.7124, 0.9986], ["Si", 0.249, 0.4839, 0.9935], ["Si", 0.4708, 0.2828, 0.006], ["Si", 0.752, 0.9881, 0.9951], ["Si", 0.5175, 0.7306, 0.9988], ["Si", 0.7268, 0.5284, 0.0033], ["O", 0.9839, 0.5211, 0.5293], ["O", 0.4308, 0.8355, 0.771], ["Hf", 0.4383, 0.6993, 0.7041], ["Si", 0.0458, 0.0513, 0.7178], ["O", 0.7881, 0.2033, 0.8077], ["O", 0.6771, 0.6901, 0.5371], ["O", 0.3155, 0.8323, 0.5542], ["O", 0.7651, 0.4784, 0.5304], ["Si", 0.1206, 0.4575, 0.5347], ["O", 0.1397, 0.5969, 0.9854], ["O", 0.7339, 0.3154, 0.6573], ["O", 0.141, 0.8968, 0.801], ["O", 0.2523, 0.4468, 0.9409], ["O", 0.1295, 0.8867, 0.6172], ["O", 0.3849, 0.7307, 0.6403], ["O", 0.6213, 0.5075, 0.6189], ["O", 0.728, 0.0933, 0.7085], ["O", 0.8956, 0.1748, 0.5098], ["O", 0.1073, 0.1778, 0.7367], ["O", 0.5716, 0.8783, 0.5964], ["Hf", 0.6011, 0.8118, 0.7985], ["O", 0.4666, 0.0441, 0.8975], ["Hf", 0.5811, 0.4918, 0.5286], ["O", 0.1779, 0.9336, 0.8805], ["Hf", 0.6046, 0.156, 0.9205], ["O", 0.5535, 0.2481, 0.7971], ["O", 0.6028, 0.7079, 0.7402], ["O", 0.961, 0.4344, 0.4516], ["O", 0.388, 0.3278, 0.8735], ["O", 0.3646, 0.3599, 0.4346], ["O", 0.8166, 0.6453, 0.6054], ["O", 0.705, 0.0246, 0.8768], ["Si", 0.325, 0.4209, 0.6726], ["Si", 0.2484, 0.2266, 0.7392], ["O", 0.9417, 0.1626, 0.8782], ["O", 0.6195, 0.6231, 0.9887], ["O", 0.1069, 0.7144, 0.8541], ["O", 0.1374, 0.6946, 0.5443], ["O", 0.6071, 0.7211, 0.6657], ["O", 0.0354, 0.7829, 0.9549], ["O", 0.1712, 0.4234, 0.8666], ["O", 0.4307, 0.9915, 0.4533], ["O", 0.3971, 0.3669, 0.6329], ["O", 0.1546, 0.4647, 0.5832], ["Si", 0.0993, 0.412, 0.6254], ["Hf", 0.1261, 0.8689, 0.5556], ["O", 1.0, 0.0018, 0.4716], ["O", 0.2692, 0.7512, 0.7105], ["Hf", 0.8391, 0.0613, 0.8417], ["O", 0.7314, 0.7834, 0.9152], ["O", 0.4052, 0.5214, 0.6977], ["Hf", 0.5379, 0.7049, 0.6061], ["O", 0.7974, 0.6102, 0.697], ["O", 0.2973, 0.2906, 0.697], ["Si", 0.0983, 0.8609, 0.8469], ["Si", 0.5849, 0.0231, 0.5835], ["O", 0.9678, 0.2535, 0.956], ["Hf", 0.5792, 0.8729, 0.9092], ["O", 0.559, 0.3372, 0.559], ["O", 0.5125, 0.5042, 0.473], ["Si", 0.6399, 0.7835, 0.4982], ["O", 0.3399, 0.1059, 0.7359], ["Hf", 0.8806, 0.3622, 0.4989], ["O", 0.9134, 0.5381, 0.8241], ["O", 0.1226, 0.1143, 0.9923], ["O", 0.0763, 0.3171, 0.5229], ["O", 0.2387, 0.5014, 0.5093], ["Hf", 0.5654, 0.3259, 0.6184], ["Hf", 0.7956, 0.5114, 0.6464], ["O", 0.3702, 0.3874, 0.0009], ["Hf", 0.2906, 0.9479, 0.7713], ["O", 0.6432, 0.0237, 0.9593], ["O", 0.7211, 0.9544, 0.7816], ["Hf", 0.8453, 0.0042, 0.5304], ["O", 0.8664, 0.8608, 0.431], ["O", 0.4567, 0.6023, 0.5594], ["Si", 0.7063, 0.7244, 0.704], ["Hf", 0.3902, 0.9498, 0.5094], ["O", 0.1039, 0.264, 0.6228], ["Hf", 0.0866, 0.0875, 0.6215], ["O", 0.7198, 0.3146, 0.7391], ["O", 0.9218, 0.6297, 0.9076], ["O", 0.1584, 0.9526, 0.7161], ["O", 0.1892, 0.4694, 0.661], ["O", 0.3319, 0.0679, 0.8172], ["O", 0.2185, 0.2155, 0.91], ["Hf", 0.2582, 0.8666, 0.6636], ["O", 0.6958, 0.7124, 0.4581], ["O", 0.4925, 0.7896, 0.5015], ["Si", 0.8235, 0.5164, 0.9132], ["O", 0.7531, 0.2565, 0.9153], ["O", 0.698, 0.4381, 0.8047], ["Hf", 0.4153, 0.1081, 0.6734], ["O", 0.5339, 0.823, 0.8528], ["O", 0.7805, 0.482, 0.9581], ["O", 0.7751, 0.8555, 0.7096], ["O", 0.5421, 0.2378, 0.6887], ["O", 0.9513, 0.9028, 0.8577], ["O", 0.2598, 0.0643, 0.644], ["Si", 0.6919, 0.2995, 0.7884], ["Hf", 0.3083, 0.6683, 0.5209], ["Si", 0.7856, 0.982, 0.7365], ["O", 0.9602, 0.4525, 0.6345], ["O", 0.1862, 0.1968, 0.4531], ["O", 0.7083, 0.914, 0.5033], ["O", 0.7168, 0.68, 0.8123], ["O", 0.925, 0.4082, 0.8979], ["O", 0.4871, 0.7905, 0.9531], ["Hf", 0.0428, 0.5498, 0.8656], ["O", 0.9914, 0.0683, 0.6719], ["Hf", 0.0922, 0.1405, 0.5001], ["O", 0.111, 0.6223, 0.4333], ["Si", 0.6877, 0.2367, 0.6988], ["O", 0.2141, 0.0156, 0.5212], ["Hf", 0.2853, 0.0488, 0.9088], ["Si", 0.7645, 0.5492, 0.8287], ["Si", 0.9008, 0.2629, 0.9125], ["O", 0.2761, 0.3081, 0.7789], ["O", 0.9293, 0.0135, 0.7472], ["O", 0.5074, 0.2451, 0.9588], ["O", 0.7429, 0.3108, 0.4631], ["Hf", 0.3896, 0.2388, 0.8204], ["O", 0.534, 0.1186, 0.6202], ["O", 0.4967, 0.0474, 0.5443], ["O", 0.4249, 0.9328, 0.6842], ["Si", 0.26, 0.3579, 0.9012], ["O", 0.9264, 0.829, 0.5426], ["O", 0.2911, 0.9783, 0.9625], ["O", 0.7293, 0.0534, 0.5747], ["Hf", 0.8633, 0.6522, 0.5484], ["O", 0.0184, 0.0452, 0.5646], ["O", 0.7232, 0.5287, 0.8771], ["O", 0.27, 0.7653, 0.4693], ["O", 0.6184, 0.1267, 0.4322], ["Hf", 0.9033, 0.8302, 0.9189], ["O", 0.8604, 0.9461, 0.9633]]}, "definitions": "The barrier for holes is the channel's valence edge less the insulator's, and that for electrons is the insulator's conduction edge less the channel's. By our own rule, the glass's valence edge passes over one filled level for every 20 anions, which in oxides usually puts it 0.2 to 0.7 eV under the highest, and with nitrogen can put it further. Its conduction edge passes over up to as many empty levels that are spread over fewer than ten atoms.", "run_times": ["r²SCAN and HSE06 on the channel's crystal in our DFT code (8 atoms): 26 s on 16 vCPUs (Intel Xeon).", "melt, quench and vibrations of the glass with PET-MAD, 6 runs (105 atoms): 1,187 to 1,259 s each on 4 vCPUs (Intel Xeon).", "r²SCAN relaxation of the glass in our DFT code, 6 runs (105 atoms): 178 to 429 s each on 16 vCPUs (AMD EPYC, Intel Xeon).", "levels of the glass in our DFT code, once with HSE06 and twice with dielectric-dependent PBE0, 6 runs (105 atoms): 356 to 573 s each on 16 vCPUs (AMD EPYC, Intel Xeon).", "melt and quench of the insulator on the channel with PET-MAD, 10 runs (224 atoms): 800 to 2,045 s each on 16 vCPUs (AMD EPYC, Intel Xeon).", "r²SCAN relaxation of the stack in our DFT code, 10 runs (224 atoms): 134 to 281 s each on 16 vCPUs (AMD EPYC, Intel Xeon)."]}